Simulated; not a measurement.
{"step": "Rh(acac)3* + O* → Rh(acac)2* + CH3C(O)2CHC(CH3)O*", "abbreviations": {"acac": "acetylacetonate, C5H7O2"}, "face": "Rh(111)", "about": "Part of a network of reactions for the thermal atomic layer deposition of Rh on itself. The slab was cut from the crystal at rev-vdW-DF2's lattice (a = 3.811 Å), and is 6.6 Å thick, with its lowest 50% of atoms held. In rev-vdW-DF2's tests of this slab with Cl, CO and an adatom, a finer k-mesh than the energies' moved an energy of adsorption by up to 0.01 eV (0.6%), a wider cell (where the site was the same) by 0.04 eV (2.1%), and more held layers by 0.06 eV (3.0%), where the percentages are of those energies' mean size. The clean slab has no moment in rev-vdW-DF2, but r²SCAN+rVV10 has a magnetic state that is 3 meV an atom lower, which isn't used.", "method": "Plane-wave PAW DFT in our DFT code. rev-vdW-DF2 made the structures and vibrations, from starts that learned potentials proposed, and r²SCAN+rVV10, optB88-vdW and RPBE are single points on those structures. optB88-vdW is close kin to rev-vdW-DF2, so their agreement shows little, and RPBE has no dispersion, so it binds large fragments too weakly. A star marks what is adsorbed. Each fragment is alone in its cell on a clean face, where a film that grows is crowded and rough. Energies are electronic, with no zero-point energy unless they say so. The slab is Rh100, with its lowest 50 atoms held, in a cell of 1.57 nm² by 27.5 Å, with a dipole correction. Its k-mesh is 2×2 shifted for structures and 3×3 for energies, which are extrapolated from a Gaussian smearing of 0.2 eV. Each energy had a search for lower electronic states. rev-vdW-DF2's also tested for a magnet, and the other methods have spin only where it found one. Reactants and products are each at their lowest found, and apart, from runs that aren't among those timed here. For a metal complex that any cycle doses, a whole silane, H2, O2, O3 and N2O, that is only among the forms in which it lands from the gas.", "search": "The learned potential PET-MAD began 64 scans, and refined the lowest. Another learned potential climbed from 32 copies of the lowest tops.", "known_errors": ["Against 9 binding energies of H, O and small molecules on Ru, Rh and Ir, derived from measurements, the mean absolute error was 0.33 eV (29% of the mean size) in rev-vdW-DF2, 0.49 (43%) in r²SCAN+rVV10, 0.33 (29%) in optB88-vdW and 0.29 (25%) in RPBE. In rev-vdW-DF2, all of them were too strong. RPBE's error is mostly that of NH₃ and two alkanes, which it binds too weakly or not at all. In rev-vdW-DF2, 7 differences between them of over 0.2 eV (0.61 on average) were 25% off, and 100% had the right sign. So rev-vdW-DF2 missed our pass mark (0.2 eV and 25%, with differences under 50% off and 85% right in sign). Trends between faces are barely tested. No measured case had a halogen, a precursor or a large ligand, or was on Mo or a compound.", "In all 26 whole reactions that were checked against tabulated enthalpies (of metal halides, carbonyls and RuO₄), all four methods put the way from the gaseous precursor to the film too far uphill, by a mean 1.6 to 1.9 eV a molecule (47% to 57% of the mean size). Their spread doesn't show this error, and how it's shared among the steps is unknown.", "A random 162 steps were searched again on PET-MAD alone, about three times as hard and from another seed. In rev-vdW-DF2 its top was over 0.1 eV lower (about 14% of a typical barrier) in 24, and that much higher in 11. Only 10 of the lower ones were converged saddles that lead to the products, and those were at most 0.5 eV lower.", "As a test of the program alone, VASP made r²SCAN+rVV10 single points on the same structures for 1099 steps of smaller fragments without spin. Its barriers differed from our DFT code's by a mean 0.004 eV (0.6% of their mean size), and by at most 0.03."], "outcome": "Its barrier is unknown, which doesn't show that the step is slow. DFT converged no saddle on the lowest proposed path, and gave no sound estimate of its top.", "reaction_energy_eV": {"rev-vdW-DF2": -0.4, "r²SCAN+rVV10": -0.56, "optB88-vdW": -0.26, "RPBE": 0.37, "range": "0.93 eV, 234% of their mean size (0.30 eV without RPBE)", "signs": "differ, but only by RPBE's"}, "notes": ["Rh(acac)3* is taken as it lands from the gas, with no full bond from its Rh to the slab. A form with one may be much lower, and may be the one in which it lands on another face.", "Whatever has over nine atoms other than H is in a wider cell than the rest. Each energy is taken against its own cell's clean slab."], "run_times": ["a search for a fragment's poses with the learned potential PET-MAD (143 atoms): 920 s on 16 vCPUs (AMD EPYC).", "a search for a step's saddles with the learned potential PET-MAD (144 atoms): 6,592 s on 16 vCPUs (AMD EPYC).", "rev-vdW-DF2 search for a saddle and its ends in our DFT code, with the learned potential PET-MAD choosing the steps (144 atoms): 36,431 s on 16 vCPUs (AMD EPYC).", "rev-vdW-DF2 relaxation of a slab in our DFT code (100 atoms): 59 s on 16 vCPUs (AMD EPYC).", "rev-vdW-DF2 single point on a slab in our DFT code, with a search for lower electronic states, 2 runs (100 atoms): 39 to 933 s each on 16 vCPUs (AMD EPYC).", "r²SCAN+rVV10 single point on a slab in our DFT code, with a search for lower electronic states (100 atoms): 298 s on 16 vCPUs (AMD EPYC).", "optB88-vdW single point on a slab in our DFT code, with a search for lower electronic states (100 atoms): 86 s on 16 vCPUs (AMD EPYC).", "RPBE single point on a slab in our DFT code, with a search for lower electronic states (100 atoms): 68 s on 16 vCPUs (AMD EPYC).", "searches for saddles and their ends with a learned potential, and not DFT (144 atoms): 43 s on one shared H100.", "rev-vdW-DF2 relaxation of a held top in our DFT code, with the learned potential PET-MAD choosing the steps (144 atoms): 792 s on 16 vCPUs (AMD EPYC)."]}